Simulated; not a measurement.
{"formula": "Ba2ZnGe2O7", "space_group": "P-42_1m", "property": "point defect", "of": {"defect": "Ce on Ba's site"}, "method": {"name": "r²SCAN supercell at one k-point, searched from several starting structures in PBEsol, corrected for its size, and set against HSE06's band edges", "program": "VASP 6.6.1, with our DFT code for the band edges and the permittivity, and pydefect 0.10.1 for the correction", "known_error": "Levels of a 4f shell weren't checked against measurement, but in r²SCAN Eu's lay 1.1 and 2.9 eV nearer the valence band, in two crystals, than an empirical model of spectra puts them; formation energies were 0.5 eV off for Schottky and Frenkel pairs, nearly all in halides, and a like calculation of neutral oxygen vacancies was 0.8 eV off."}, "notes": ["Charges from +2 to −4 were calculated, in a supercell of 48 atoms whose images lie 10.1 Å apart. There, at one mean-value k-point, away from Γ, VASP relaxed 31 defect structures with PBEsol, and then, with r²SCAN, the best at each charge that the defect held. A relaxation stops, often at its first step in the second functional, once it is predicted to gain under 4 meV more in the first or 8 meV in the second, and that gain is counted. One that runs out of steps may have up to 50 meV left. The size correction (after Kumagai and Oba) uses a static permittivity of 7.9 to 9.5 by axis.", "Only the nearest neighbours are listed, so longer bonds may be left out.", "The remaining notes are on the crystal's structure and ground state.", "The gap in r²SCAN is typically 20 to 30% too narrow, by our tests."], "caution": "Some of these results are doubtful; see the notes after them.", "values": {"stable_charges": null, "transition_levels": null, "formation_energy_with_fermi_level_at_valence_band_top_eV": null, "formation_energy_with_fermi_level_in_mid_gap_eV": null}, "structure": {"cell": {"a": 8.364, "c": 5.574}, "sites": [["Ba", "4e", 0.1652, 0.6652, 0.4924], ["Zn", "2a", 0, 0, 0], ["Ge", "4e", 0.3587, 0.8587, 0.0387], ["O", "2c", 0, 0.5, 0.8421], ["O", "4e", 0.3614, 0.8614, 0.7295], ["O", "8f", 0.0798, 0.183, 0.8134]], "relaxed_in": "r²SCAN", "starting_structure": "a calculated one from the Materials Project"}, "ground_state": {"method": "r²SCAN", "program": "our DFT code", "energy_above_hull_meV_per_atom": 0, "magnetic_order": "none"}, "notes_on_the_results": {"notes": ["The band edges are HSE06's, by our DFT code, 5.0 eV apart. Aligned by the mean electrostatic potential, HSE06's valence-band top lies 0.92 eV below r²SCAN's, and its conduction-band bottom 0.37 eV above r²SCAN's, whose gap is 3.75 eV with the supercell's settings. Unless it is said below, a deep level stays put while those edges move, so its depth changes by that edge's shift.", "The defect's levels aren't settled, since at a charge of −4 the whole cell rearranged. Started from the same rearrangement, the perfect supercell gains nothing that matters in PBEsol, so the rearrangement is the defect's own, and reaches too far for this cell.", "The study goes on without counting those runs of the defect, so none of the numbers below is settled. As the Fermi level rises through the gap, the defect's charge goes from +2 to +1, then −1. (+2/+1) lies 1.65 eV above the valence-band top and 3.38 eV below the conduction-band bottom. (+1/−1) isn't settled: at a charge of 0, a further electron may well be held like the one before it, but this method can't show by how much. Whatever that state's energy, the charges +1 and −1 cross 4.29 eV above the valence-band top and 0.75 eV below the conduction-band bottom, so the donor level is at least that deep. The charge of −1 may not be stable at all, since the state at a charge of 0 may lie lower.", "At a charge of +2, it has 8 O at 2.27 to 2.89 Å, where Ba had 8 O at 2.67 to 3.00 Å. At a charge of +1, with one unpaired electron and 98% of the atoms' spin on one Ce, it has 8 O at 2.42 to 2.89 Å, where Ba had 8 O at 2.67 to 3.00 Å. At a charge of −1, with one unpaired electron and 97% of the atoms' spin on one Ce, it has 7 O at 2.12 to 2.91 Å, where Ba had 8 O at 2.67 to 3.00 Å (of which 1 O is now 3.40 Å away), and lies 0.3 Å off the site, and one O atom has moved 1.3 Å off its site.", "Formation energy, not settled: −0.47 eV with the Fermi level in mid-gap (−4.64 eV at the valence-band top and 0.56 eV at the conduction-band bottom), under the conditions of growth that favour the defect most, with chemical potentials, counted from the elements at 0 K, of −5.57 eV for Ce and −4.24 eV for Ba, in equilibrium with elemental Ge, solid CeO₂ from the Materials Project, solid BaGe₄O₉ from the Materials Project and solid Zn₂GeO₄ from Alexandria. Where the energy is below zero, the defect would form until it had moved the Fermi level.", "At a charge of +2 the defect can capture an electron from the conduction-band bottom, which frees 3.38 eV. Its luminescence isn't settled, since its levels aren't, so these numbers are only for information. The atoms then move, by 2.4 amu^½ Å in mass-weighted distance, and give 0.94 eV to phonons, so the emission peaks at 2.44 eV. Of that relaxation, 0.40 eV is the correction for the cell's size, mostly for the ions' polarisation beyond it. The motion and its forces are only those within the cell. By the forces that set off that motion, the phonons' mean energy is 60 meV, and so the Huang–Rhys factor is 16. That makes the band 0.56 eV wide at half its height in the cold, and 0.62 eV at 300 K. The two states' parabolas cross 1.6 eV up, which is the classical barrier to capture without light. Any error in HSE06's gap passes into these energies.", "At a charge of −4 at least one starting structure didn't settle, or rearranged the whole cell, and is left out. Where Ce has a partly filled d or f shell, its levels are less sure, since r²SCAN misplaces such a shell. Spin–orbit coupling is left out, though it is strong in the f shell of Ce.", "These further numbers aren't settled. Another state at a charge of −4 isn't counted, since the whole cell rearranged. If it is counted, then by r²SCAN's own states, at +2, +1, 0, −1, −2, −3 and −4, (+1/0) lies 0.19 eV inside the conduction band, and the uncounted state at a charge of −4 misses being stable by 1.12 eV. A carrier in a wide orbital is counted from its band edge there, and moves with it from r²SCAN to HSE06. The energy of so spread an electron depends on the cell. At its one k-point, the perfect crystal's lowest empty level lies 0.57 eV above the conduction-band bottom."]}, "run_times": {"this_property": ["Our DFT code, r²SCAN single point (24 atoms, 24 k-points): 20 s on 4 vCPUs (AMD EPYC).", "Our DFT code, HSE06 single point (24 atoms, 16 k-points): 74 s on 16 vCPUs (AMD EPYC).", "Our DFT code, r²SCAN single point with band energies (24 atoms, 54 k-points, bands at 4 k-points): 30 s on 4 vCPUs (AMD EPYC).", "Our DFT code, r²SCAN DFPT Γ-point phonons, permittivity and Born charges with their ground state (24 atoms, 24 k-points, further k-points of its own for the field's response): 79 s on 16 vCPUs (AMD EPYC).", "pydefect, finite-size charge corrections, 32 runs: 1 to 3 s each on 4 vCPUs, summing to 74 s.", "Its runs, timed or not, include those on the perfect crystal, and any on an element, but not those behind its hull of competing phases."]}}